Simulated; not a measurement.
{"series": "surface segregation, as the crystal changes (dopant: C; face: (111); cover: H)", "what_changes": "the crystal", "about": "These values are gathered from the members' own records, and the series may have further members that aren't given here. A pair of members is compared in the methods that have both. The methods disagree on it if two put it in opposite orders, each by more than any stated margin, and it's otherwise too close to tell if one is within that margin. Signs are counted likewise. A percentage is null where the mean size is within the margin. Agreement between methods doesn't show that they're right.", "quantities": [{"quantity": "the segregation energy from a deep layer to the lowest site in the outermost layer of the atoms that it replaces, with any cover left in place, in eV", "methods_and_checks": ["Plane-wave PAW DFT on slabs in the DFT code, with no zero-point terms. The structures were relaxed with r²SCAN+rVV10, and any other method is a single point on those. This sort of step missed our check against measurements. Against 6 measured segregation enthalpies on Si(001) and Ge(001), r²SCAN+rVV10 was off by 0.29 eV on average (53% of their mean size), and too low in 4. On the same structures the error was 0.30 eV (53%) in HSE06-D3(BJ), 0.26 eV (47%) in rev-vdW-DF2, 0.28 eV (51%) in RPBE. Of 9 differences over 0.3 eV between those cases, r²SCAN+rVV10 had the right sign in 8, and was off by 0.39 eV (72%) on average. The references are all one laboratory's, from growth that may not have reached equilibrium, and no compound was checked. RPBE has no dispersion term, so can put a state that dispersion binds, as it does a large adsorbed molecule, far too high. The methods' agreement is therefore also counted without it. "], "members": [{"member": "Ge", "r²SCAN+rVV10": -1.23, "HSE06-D3(BJ)": -1.34, "rev-vdW-DF2": -1.2, "RPBE": -1.32}, {"member": "Si", "r²SCAN+rVV10": -0.89, "HSE06-D3(BJ)": -0.96, "rev-vdW-DF2": -0.83, "RPBE": -0.96}], "agreement": {"margin": 0.03, "all methods but RPBE": {"on_each_member's_sign": {"agree": 2, "disagree": 0}, "on_each_pair's_order": {"agree": 1, "disagree": 0}}, "all methods": {"on_each_member's_sign": {"agree": 2, "disagree": 0}, "on_each_pair's_order": {"agree": 1, "disagree": 0}}, "HSE06-D3(BJ) against r²SCAN+rVV10": {"on_each_member's_sign": {"agree": 2, "disagree": 0}, "on_each_pair's_order": {"agree": 1, "disagree": 0}, "mean_difference": -0.09, "mean_absolute_difference_as_percent_of_the_mean_size": 8.5, "mean_absolute_difference_in_changes_between_members_as_percent_of_their_mean_size": 11.8}, "rev-vdW-DF2 against r²SCAN+rVV10": {"on_each_member's_sign": {"agree": 2, "disagree": 0}, "on_each_pair's_order": {"agree": 1, "disagree": 0}, "mean_difference": 0.045, "mean_absolute_difference_as_percent_of_the_mean_size": 4.2, "mean_absolute_difference_in_changes_between_members_as_percent_of_their_mean_size": 8.8}, "RPBE against r²SCAN+rVV10": {"on_each_member's_sign": {"agree": 2, "disagree": 0}, "on_each_pair's_order": {"agree": 1, "disagree": 0}, "mean_difference": -0.08, "mean_absolute_difference_as_percent_of_the_mean_size": 7.5, "mean_absolute_difference_in_changes_between_members_as_percent_of_their_mean_size": 5.9}}}, {"quantity": "the segregation energy from a deep layer to the lowest site in the second outermost layer of the atoms that it replaces, with any cover left in place, in eV", "methods_and_checks": ["Plane-wave PAW DFT on slabs in the DFT code, with no zero-point terms. The structures were relaxed with r²SCAN+rVV10, and any other method is a single point on those. This sort of step missed our check against measurements. Against 6 measured segregation enthalpies on Si(001) and Ge(001), r²SCAN+rVV10 was off by 0.29 eV on average (53% of their mean size), and too low in 4. On the same structures the error was 0.30 eV (53%) in HSE06-D3(BJ), 0.26 eV (47%) in rev-vdW-DF2, 0.28 eV (51%) in RPBE. Of 9 differences over 0.3 eV between those cases, r²SCAN+rVV10 had the right sign in 8, and was off by 0.39 eV (72%) on average. The references are all one laboratory's, from growth that may not have reached equilibrium, and no compound was checked. RPBE has no dispersion term, so can put a state that dispersion binds, as it does a large adsorbed molecule, far too high. The methods' agreement is therefore also counted without it. "], "members": [{"member": "Ge", "r²SCAN+rVV10": -0.54, "HSE06-D3(BJ)": -0.62, "rev-vdW-DF2": -0.51, "RPBE": -0.51}, {"member": "Si", "r²SCAN+rVV10": -0.65, "HSE06-D3(BJ)": -0.69, "rev-vdW-DF2": -0.6, "RPBE": -0.6}], "agreement": {"margin": 0.03, "all methods but RPBE": {"on_each_member's_sign": {"agree": 2, "disagree": 0}, "on_each_pair's_order": {"agree": 1, "disagree": 0}}, "all methods": {"on_each_member's_sign": {"agree": 2, "disagree": 0}, "on_each_pair's_order": {"agree": 1, "disagree": 0}}, "HSE06-D3(BJ) against r²SCAN+rVV10": {"on_each_member's_sign": {"agree": 2, "disagree": 0}, "on_each_pair's_order": {"agree": 1, "disagree": 0}, "mean_difference": -0.06, "mean_absolute_difference_as_percent_of_the_mean_size": 10.1, "mean_absolute_difference_in_changes_between_members_as_percent_of_their_mean_size": 36.4}, "rev-vdW-DF2 against r²SCAN+rVV10": {"on_each_member's_sign": {"agree": 2, "disagree": 0}, "on_each_pair's_order": {"agree": 1, "disagree": 0}, "mean_difference": 0.04, "mean_absolute_difference_as_percent_of_the_mean_size": 6.7, "mean_absolute_difference_in_changes_between_members_as_percent_of_their_mean_size": 18.2}, "RPBE against r²SCAN+rVV10": {"on_each_member's_sign": {"agree": 2, "disagree": 0}, "on_each_pair's_order": {"agree": 1, "disagree": 0}, "mean_difference": 0.04, "mean_absolute_difference_as_percent_of_the_mean_size": 6.7, "mean_absolute_difference_in_changes_between_members_as_percent_of_their_mean_size": 18.2}}}]}